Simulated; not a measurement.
{"formula": "RhPTe", "space_group": "P2_13", "property": "Bader charges", "method": {"name": "r²SCAN, with Bader's analysis of the density", "program": "our DFT code", "known_error": "In our tests on over 100 crystals, our DFT code's and VASP's mean charges of an element differed by 0.01 e in the median, and by about 0.3 e at most, in perchlorates, where our DFT code's match a calculation with all the electrons."}, "notes": ["A Bader charge is not an oxidation state: in a salt it's usually smaller, and in an alloy it also counts how the atoms share the space.", "Our own script averages the atoms' charges, and gives any maximum of the density on a bond between two like atoms of a non-metal or metalloid to those atoms.", "The values leave out spin–orbit coupling."], "caution": "The crystal's structure or ground state is in some doubt; see the notes after the results.", "values": {"mean_charges_e": {"Rh": -0.07, "P": -0.18, "Te": 0.25}, "mean_basin_volumes_Å3": {"Rh": 16.4, "P": 17.0, "Te": 22.4}}, "structure": {"cell": {"a": 6.065}, "sites": [["Rh", "4a", 0.0192, 0.0192, 0.0192], ["P", "4a", 0.6185, 0.6185, 0.6185], ["Te", "4a", 0.3796, 0.3796, 0.3796]], "relaxed_in": "r²SCAN", "starting_structure": "a calculated one from the Alexandria database"}, "ground_state": {"method": "r²SCAN", "program": "our DFT code", "energy_above_hull_meV_per_atom": 27, "magnetic_order": "none"}, "notes_on_the_results": {"notes": ["The remaining notes are on the crystal's structure and ground state.", "The crystal lies 27 meV per atom above another structure of this formula, one from Alexandria in space group Pbca.", "Without spin–orbit coupling, a narrow gap in r²SCAN of a compound of Sb, Te, Hg or Tl can be too wide as well as too narrow."]}, "run_times": {"this_property": ["Our DFT code, r²SCAN single point with Bader charges (12 atoms, 250 k-points): 24 s on 4 vCPUs (AMD EPYC)."]}}